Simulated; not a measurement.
{"formula": "BiTeSe", "space_group": "C2/m", "property": "Seebeck coefficient against doping and temperature", "of": {"carriers": "electrons"}, "method": {"name": "Boltzmann equation at a constant relaxation time, on HSE06's bands with spin–orbit coupling, as our own script fitted them to its levels and r²SCAN's", "program": "The DFT code and BoltzTraP2 26.3.1", "known_error": "In our tests on five undoped semimetals at 300 K, it had the wrong sign in two, and missed the measured coefficients by 8 to 79 μV/K, while it gave another, Fe₂VAl, a false gap of about 1 eV. In later tests with the DFT code on ScAs and WSi₂, whose bands overlap by over 1 eV, it had the right signs, and missed their small coefficients by up to 7 μV/K. In our tests on 16 doped crystals with gaps under 1 eV in r²SCAN, it missed 66 measured coefficients by 20 μV/K in the median, and nine in ten by under 70."}, "notes": ["BoltzTraP2 interpolated the bands from 538 k-points that symmetry leaves distinct, and misses further points near the edges by about 2 meV.", "Each mass is that of one parabolic band with as many electrons and the same conductivity or Seebeck coefficient. Those are of the electrons alone, and count the undoped crystal's own among them.", "The values without an axis are for grains of all orientations side by side. In so low a symmetry the axes are the conductivity's principal ones, which are found anew at each doping and temperature.", "While one sign of carrier conducts, the coefficient depends on how the relaxation time changes with energy, and not on its length. The second set of values has scattering in proportion to the density of states, which in doped crystals missed measurements by more, nearly always falling short, and sometimes had the wrong sign.", "Doping only moves the Fermi level in the static crystal's bands, which is crude at 10²¹ per cm³. Phonon drag and polarons are left out, and whether the crystal can be so doped or so heated isn't calculated.", "The remaining notes are on the crystal's structure and ground state.", "The ground state's two gaps alone don't show whether spin–orbit coupling has inverted the bands.", "Without spin–orbit coupling, the gap in r²SCAN+rVV10 of a compound of Pb, Bi or Po can be far wider than the real one, as it is in PbTe and Bi₂Te₃.", "With spin–orbit coupling a gap in r²SCAN+rVV10 is usually too narrow, unless the bands are inverted, so it needn't be nearer the real one than the gap without."], "caution": "Some of these results are doubtful; see the notes after them.", "values": {"net_doping_per_cm3": [1e+18, 1e+19, 1e+20, 1e+21], "seebeck_coefficient_microvolt_per_K": {"300 K": [-46, -121, -75, null], "600 K": [23, -80, -149, null], "900 K": [-1, -35, -169, null]}, "seebeck_coefficient_with_scattering_by_density_of_states_microvolt_per_K": {"300 K": [-10, -53, 4, null], "600 K": [-31, -46, -22, null], "900 K": [-41, -44, -48, null]}, "seebeck_coefficient_by_axis_microvolt_per_K": {"best conducting": {"300 K": [1, -146, -86, null], "600 K": [120, -197, -170, null], "900 K": [-180, -196, -210, null]}, "second": {"300 K": [-133, -98, -52, null], "600 K": [-147, 20, -105, null], "900 K": [129, 101, -87, null]}, "third": {"300 K": [-7, -111, -72, null], "600 K": [129, 7, -132, null], "900 K": [151, 116, -111, null]}}, "conductivity_over_relaxation_time_1e18_per_ohm_m_s": {"300 K": [0.36, 1.3, 8.3, null], "600 K": [1.7, 1.9, 8.3, null], "900 K": [4.5, 4.6, 8.8, null]}, "conductivity_over_relaxation_time_by_axis_1e18_per_ohm_m_s": {"best conducting": {"300 K": [0.56, 1.7, 16, null], "600 K": [2.4, 2.6, 16, null], "900 K": [5.9, 6.5, 17, null]}, "second": {"300 K": [0.37, 1.6, 6.5, null], "600 K": [1.9, 2.3, 6.2, null], "900 K": [5.4, 5.2, 6.4, null]}, "third": {"300 K": [0.16, 0.48, 3.0, null], "600 K": [0.81, 0.8, 2.8, null], "900 K": [2.3, 2.2, 3.0, null]}}, "undoped_seebeck_coefficient_microvolt_per_K": {"300 K": 49, "600 K": 36, "900 K": 3}, "undoped_seebeck_coefficient_with_scattering_by_density_of_states_microvolt_per_K": {"300 K": 28, "600 K": -29, "900 K": -41}, "undoped_seebeck_coefficient_by_axis_microvolt_per_K": {"best conducting": {"300 K": 94, "600 K": 131, "900 K": -178}, "second": {"300 K": -49, "600 K": -138, "900 K": 132}, "third": {"300 K": 84, "600 K": 142, "900 K": 154}}, "undoped_conductivity_over_relaxation_time_1e18_per_ohm_m_s": {"300 K": 0.35, "600 K": 1.7, "900 K": 4.5}, "undoped_conductivity_over_relaxation_time_by_axis_1e18_per_ohm_m_s": {"best conducting": {"300 K": 0.58, "600 K": 2.4, "900 K": 5.8}, "second": {"300 K": 0.32, "600 K": 1.8, "900 K": 5.4}, "third": {"300 K": 0.16, "600 K": 0.82, "900 K": 2.3}}, "undoped_carriers_of_each_sign_per_cm3": {"300 K": 1e+18, "600 K": 8.5e+18, "900 K": 3e+19}, "fermi_level_above_the_conduction_band_bottom_eV": {"300 K": [-0.01, 0.06, 0.23, null], "600 K": [0.01, 0.04, 0.2, null], "900 K": [0.03, 0.04, 0.16, null]}, "conductivity_mass_in_electron_masses": {"300 K": [0.19, 0.23, 0.34, null], "600 K": [0.27, 0.28, 0.34, null], "900 K": [0.33, 0.33, 0.36, null]}, "seebeck_mass_in_electron_masses": {"300 K": [0.2, 0.22, 0.56, null], "600 K": [0.33, 0.35, 0.67, null], "900 K": [0.57, 0.58, 0.72, null]}, "highest_power_factor_over_relaxation_time_1e10_W_per_m_K2_s": {"300 K": 13, "600 K": 30, "900 K": 44}, "doping_at_that_power_factor_per_cm3": {"300 K": 3e+20, "600 K": 3e+20, "900 K": 4e+20}, "seebeck_coefficient_at_that_power_factor_microvolt_per_K": {"300 K": -74, "600 K": -112, "900 K": -130}, "with_a_coefficient_of_at_least_100_microvolt_per_K": {"highest_power_factor_over_relaxation_time_1e10_W_per_m_K2_s": {"300 K": 2.0}, "doping_at_that_power_factor_per_cm3": {"300 K": 2e+19}, "seebeck_coefficient_at_that_power_factor_microvolt_per_K": {"300 K": -101}}, "gap_of_these_bands_eV": 0.04}, "structure": {"cell": {"a": 11.314, "b": 4.32, "c": 9.125, "beta": 123.33}, "sites": [["Bi", "4i", 0.2113, 0, 0.1636], ["Te", "4i", 0.1356, 0, 0.5383], ["Se", "4i", 0.4224, 0, 0.111]], "relaxed_in": "r²SCAN+rVV10", "starting_structure": "a calculated one from the Alexandria database"}, "ground_state": {"method": "r²SCAN+rVV10", "program": "dft", "energy_above_hull_meV_per_atom": 43, "magnetic_order": "none"}, "notes_on_the_results": {"notes": ["The bands are r²SCAN's, corrected by a fit to HSE06's own levels at 63 k-points. Near the edges the fit misses a point that is left out of it by about 11 meV, on average.", "The bands have a gap of 0.04 eV, against a gap of 0.09 eV in r²SCAN with spin–orbit coupling. A narrow gap or an overlap can change much with the method, and these results with it. HSE06 was made self-consistent on a thin k-mesh, which can widen a narrow gap by about 0.05 eV.", "Within 0.3 eV of their bottom, the conduction bands have minima at the zone-boundary point k = (1, 0, −0.5) (one valley), at a point near k = (0.99, 0.16, 0) (2 valleys, 0.26 eV higher) and at a point near k = (0.99, 0.34, −0.5) (2 valleys, 0.29 eV higher). Here k is in the reciprocal axes of the conventional cell. Valleys with a barrier of under 15 meV between them count as one.", "The undoped crystal's own electrons and holes change the coefficient by 10 μV/K or more up to 10¹⁸ per cm³ at 300 K, up to 10¹⁹ at 600 K and up to 10²⁰ at 900 K, and the second set's often at heavier doping and lower temperature too. Those values, of which some even have their sign reversed, hang on the gap, and on giving electrons and holes the same relaxation time.", "The undoped values hang on the gap, and the coefficient above all on the assumption that electrons and holes have the same relaxation time. At 600 and 900 K the two sets disagree even in its sign, so the bands alone don't settle it.", "A null Seebeck coefficient at one doping is where the Fermi level would lie over 0.5 eV beyond the gap, which wasn't calculated.", "The highest power factor is sought among the dopings of 10¹⁷ to 10²¹ per cm³ that give the coefficient the carriers' own sign, and leave the Fermi level within 0.5 eV of the gap. At 300 K its coefficient is under 100 μV/K in size, so the carriers' own conduction of heat would leave a poor thermoelectric."]}, "run_times": {"this_property": ["r²SCAN single point, 2 runs (6 atoms): 9 s (48 k-points) and 15 s (240 k-points) on 4 vCPUs (AMD EPYC).", "r²SCAN single point with band energies (6 atoms, 144 k-points, bands at 182 k-points): 11 s on 16 vCPUs (AMD EPYC).", "r²SCAN single point with band energies, 3 runs (6 atoms, 144 k-points): from 10 s (bands at 22 k-points) to 15 s (bands at 51 k-points) on 4 vCPUs (AMD EPYC), summing to 40 s.", "r²SCAN+SOC single point with band energies, 8 runs (6 atoms, 108 k-points): from 11 s (bands at 69 k-points) to 53 s (bands at 132 k-points) on 16 vCPUs, summing to 3.2 min.", "Gaussian-process model of a hybrid's correction to the bands, 4 runs: 1 to 2 s each on 4 vCPUs (AMD EPYC), summing to 7 s.", "HSE06+SOC single point with band energies, 3 runs (6 atoms, 24 k-points, light settings): from 48 s (bands at 16 k-points) to 2.7 min (bands at 20 k-points) on 16 vCPUs, summing to 4.5 min.", "BoltzTraP2, band interpolation and Boltzmann transport (6 atoms, 5 bands, 538 irreducible k-points): 26 s on 4 vCPUs (AMD EPYC).", "BoltzTraP2, band interpolation and search for valleys (6 atoms, 5 bands, 538 irreducible k-points): 21 s on 4 vCPUs (AMD EPYC).", "Together these used 2.2 vCPU-hours."]}}